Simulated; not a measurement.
{"formula": "Y3CoCu", "space_group": "C2/m", "property": "a calculation that gave no result", "of": {"calculation": "a calculation of field gradients", "settings": {"element": "Cu", "spin_orbit": false}}, "method": {"name": "a calculation of field gradients, for the crystal as relaxed in r²SCAN", "program": "dft"}, "notes": ["The remaining notes are on the crystal's structure and ground state.", "r²SCAN puts the magnetic metals Cr, Fe and Co too low in energy beside many of their compounds, so one that has been made can seem unstable, most of all where that element is among its competing phases.", "r²SCAN can give a metal moments that are too large, or that the real one lacks, and can choose the wrong order."], "structure": {"cell": {"a": 10.538, "b": 6.329, "c": 7.663, "beta": 111.27}, "sites": [["Y", "4i", 0.0048, 0, 0.2376], ["Y", "4i", 0.3084, 0, 0.6606], ["Y", "4i", 0.309, 0, 0.1504], ["Co", "4g", 0, 0.3272, 0], ["Cu", "4h", 0, 0.3081, 0.5]], "relaxed_in": "r²SCAN", "starting_structure": "a calculated one from the Alexandria database"}, "ground_state": {"method": "r²SCAN", "program": "dft", "energy_above_hull_meV_per_atom": 84, "magnetic_order": "antiferromagnetic"}, "notes_on_the_results": {"notes": ["The electrons settled in another state when they were calculated again."]}, "run_times": {"this_calculation": ["r²SCAN single point with electric field gradients (20 atoms, 450 k-points, spin-polarised): 6.4 min on 32 vCPUs (Intel Xeon).", "r²SCAN single point with electric field gradients, 3 runs (20 atoms, 192 k-points, spin-polarised): 3.4 to 4.1 min each on 16 vCPUs (AMD EPYC), summing to 11 min.", "Together these used 6.5 vCPU-hours."]}}